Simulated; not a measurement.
{"series": "decomposition of an adsorbed fragment, as the site changes (reaction: CH₂* → CH* + H*; crystal: Si; face: (001)-2×1; cover of the other sites: none)", "what_changes": "the site", "about": "These values are gathered from the members' own records, and the series may have further members that aren't given here. A pair of members is compared in the methods that have both. The methods disagree on it if two put it in opposite orders, each by more than any stated margin, and it's otherwise too close to tell if one is within that margin. Signs are counted likewise. A percentage is null where the mean size is within the margin. Agreement between methods doesn't show that they're right.", "quantities": [{"quantity": "the barrier from the lowest earlier minimum on the surface to the saddle, in eV", "methods_and_checks": ["Plane-wave PAW DFT on slabs in the DFT code, with no zero-point terms. A learned potential proposed the structures, r²SCAN+rVV10 converged them, and any other method is a single point on those. This sort of step missed our check against measurements. Against a barrier that we estimated from the measured lifetime of SiH₃ on Si(001) and an assumed prefactor, with zero-point terms added and the lowest of our mechanisms, r²SCAN+rVV10 was 0.34 eV too low (36% of its size). On the same structures the error was 0.34 eV (37%) in HSE06-D3(BJ), 0.53 eV (56%) in rev-vdW-DF2, 0.40 eV (43%) in RPBE. RPBE has no dispersion term, so can put a state that dispersion binds, as it does a large adsorbed molecule, far too high. The methods' agreement is therefore also counted without it."], "members": [{"member": "bridging neighbouring atoms of two dimers in one row (Si and Si)", "note": "Its own record lists a doubt.", "r²SCAN+rVV10": 2.07, "HSE06-D3(BJ)": 2.25, "rev-vdW-DF2": 1.76, "RPBE": 1.85}, {"member": "bridging the two atoms of one dimer (Si and Si)", "note": "Its own record lists a doubt.", "r²SCAN+rVV10": 2.14, "HSE06-D3(BJ)": 2.38, "rev-vdW-DF2": 2.03, "RPBE": 2.11}], "agreement": {"margin": 0.03, "all methods but RPBE": {"on_each_member's_sign": {"agree": 2, "disagree": 0}, "on_each_pair's_order": {"agree": 1, "disagree": 0}}, "all methods": {"on_each_member's_sign": {"agree": 2, "disagree": 0}, "on_each_pair's_order": {"agree": 1, "disagree": 0}}, "HSE06-D3(BJ) against r²SCAN+rVV10": {"on_each_member's_sign": {"agree": 2, "disagree": 0}, "on_each_pair's_order": {"agree": 1, "disagree": 0}, "mean_difference": 0.21, "mean_absolute_difference_as_percent_of_the_mean_size": 10.0, "mean_absolute_difference_in_changes_between_members_as_percent_of_their_mean_size": 85.7}, "rev-vdW-DF2 against r²SCAN+rVV10": {"on_each_member's_sign": {"agree": 2, "disagree": 0}, "on_each_pair's_order": {"agree": 1, "disagree": 0}, "mean_difference": -0.21, "mean_absolute_difference_as_percent_of_the_mean_size": 10.0, "mean_absolute_difference_in_changes_between_members_as_percent_of_their_mean_size": 285.7}, "RPBE against r²SCAN+rVV10": {"on_each_member's_sign": {"agree": 2, "disagree": 0}, "on_each_pair's_order": {"agree": 1, "disagree": 0}, "mean_difference": -0.125, "mean_absolute_difference_as_percent_of_the_mean_size": 5.9, "mean_absolute_difference_in_changes_between_members_as_percent_of_their_mean_size": 271.4}}}, {"quantity": "the largest rise on the whole way from the reactants to the products, any desorption included, in eV", "methods_and_checks": ["Plane-wave PAW DFT on slabs in the DFT code, with no zero-point terms. A learned potential proposed the structures, r²SCAN+rVV10 converged them, and any other method is a single point on those. This sort of step missed our check against measurements. Against a barrier that we estimated from the measured lifetime of SiH₃ on Si(001) and an assumed prefactor, with zero-point terms added and the lowest of our mechanisms, r²SCAN+rVV10 was 0.34 eV too low (36% of its size). On the same structures the error was 0.34 eV (37%) in HSE06-D3(BJ), 0.53 eV (56%) in rev-vdW-DF2, 0.40 eV (43%) in RPBE. RPBE has no dispersion term, so can put a state that dispersion binds, as it does a large adsorbed molecule, far too high. The methods' agreement is therefore also counted without it."], "members": [{"member": "bridging neighbouring atoms of two dimers in one row (Si and Si)", "note": "Its own record lists a doubt.", "r²SCAN+rVV10": 2.07, "HSE06-D3(BJ)": 2.25, "rev-vdW-DF2": 1.76, "RPBE": 1.85}, {"member": "bridging the two atoms of one dimer (Si and Si)", "note": "Its own record lists a doubt.", "r²SCAN+rVV10": 2.14, "HSE06-D3(BJ)": 2.38, "rev-vdW-DF2": 2.03, "RPBE": 2.11}], "agreement": {"margin": 0.03, "all methods but RPBE": {"on_each_member's_sign": {"agree": 2, "disagree": 0}, "on_each_pair's_order": {"agree": 1, "disagree": 0}}, "all methods": {"on_each_member's_sign": {"agree": 2, "disagree": 0}, "on_each_pair's_order": {"agree": 1, "disagree": 0}}, "HSE06-D3(BJ) against r²SCAN+rVV10": {"on_each_member's_sign": {"agree": 2, "disagree": 0}, "on_each_pair's_order": {"agree": 1, "disagree": 0}, "mean_difference": 0.21, "mean_absolute_difference_as_percent_of_the_mean_size": 10.0, "mean_absolute_difference_in_changes_between_members_as_percent_of_their_mean_size": 85.7}, "rev-vdW-DF2 against r²SCAN+rVV10": {"on_each_member's_sign": {"agree": 2, "disagree": 0}, "on_each_pair's_order": {"agree": 1, "disagree": 0}, "mean_difference": -0.21, "mean_absolute_difference_as_percent_of_the_mean_size": 10.0, "mean_absolute_difference_in_changes_between_members_as_percent_of_their_mean_size": 285.7}, "RPBE against r²SCAN+rVV10": {"on_each_member's_sign": {"agree": 2, "disagree": 0}, "on_each_pair's_order": {"agree": 1, "disagree": 0}, "mean_difference": -0.125, "mean_absolute_difference_as_percent_of_the_mean_size": 5.9, "mean_absolute_difference_in_changes_between_members_as_percent_of_their_mean_size": 271.4}}}, {"quantity": "the reaction energy, in eV", "methods_and_checks": ["Plane-wave PAW DFT on slabs in the DFT code, with no zero-point terms. A learned potential proposed the structures, r²SCAN+rVV10 converged them, and any other method is a single point on those. This sort of step missed our check against measurements. Against a barrier that we estimated from the measured lifetime of SiH₃ on Si(001) and an assumed prefactor, with zero-point terms added and the lowest of our mechanisms, r²SCAN+rVV10 was 0.34 eV too low (36% of its size). On the same structures the error was 0.34 eV (37%) in HSE06-D3(BJ), 0.53 eV (56%) in rev-vdW-DF2, 0.40 eV (43%) in RPBE. RPBE has no dispersion term, so can put a state that dispersion binds, as it does a large adsorbed molecule, far too high. The methods' agreement is therefore also counted without it."], "members": [{"member": "bridging neighbouring atoms of two dimers in one row (Si and Si)", "note": "Its own record lists a doubt.", "r²SCAN+rVV10": -0.36, "HSE06-D3(BJ)": -0.3, "rev-vdW-DF2": -0.47, "RPBE": -0.35}, {"member": "bridging the two atoms of one dimer (Si and Si)", "note": "Its own record lists a doubt.", "r²SCAN+rVV10": 0.6, "HSE06-D3(BJ)": 0.7, "rev-vdW-DF2": 0.54, "RPBE": 0.67}], "agreement": {"margin": 0.03, "all methods but RPBE": {"on_each_member's_sign": {"agree": 2, "disagree": 0}, "on_each_pair's_order": {"agree": 1, "disagree": 0}}, "all methods": {"on_each_member's_sign": {"agree": 2, "disagree": 0}, "on_each_pair's_order": {"agree": 1, "disagree": 0}}, "HSE06-D3(BJ) against r²SCAN+rVV10": {"on_each_member's_sign": {"agree": 2, "disagree": 0}, "on_each_pair's_order": {"agree": 1, "disagree": 0}, "mean_difference": 0.08, "mean_absolute_difference_as_percent_of_the_mean_size": 16.7, "mean_absolute_difference_in_changes_between_members_as_percent_of_their_mean_size": 4.2}, "rev-vdW-DF2 against r²SCAN+rVV10": {"on_each_member's_sign": {"agree": 2, "disagree": 0}, "on_each_pair's_order": {"agree": 1, "disagree": 0}, "mean_difference": -0.085, "mean_absolute_difference_as_percent_of_the_mean_size": 17.7, "mean_absolute_difference_in_changes_between_members_as_percent_of_their_mean_size": 5.2}, "RPBE against r²SCAN+rVV10": {"on_each_member's_sign": {"agree": 2, "disagree": 0}, "on_each_pair's_order": {"agree": 1, "disagree": 0}, "mean_difference": 0.04, "mean_absolute_difference_as_percent_of_the_mean_size": 8.3, "mean_absolute_difference_in_changes_between_members_as_percent_of_their_mean_size": 6.3}}}]}